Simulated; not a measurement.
{"formula": "RbLaSnS4", "space_group": "P2_1/m", "property": "band gap", "method": {"name": "HSE06, without phonons or spin–orbit coupling, but for the values that name the coupling", "program": "dft", "known_error": "In our tests on 150 semiconductors to which it gave 1 to 4 eV, HSE06 missed the measured gap by 0.3 eV on average, and was up to about 1 eV too narrow in ionic ones."}, "notes": ["HSE06's band edges were sought on its k-mesh, at points where the ground state's bands lie at or near their edges, and where its own levels pointed to a narrower gap. So a place that symmetry doesn't fix is usually taken from those bands, and is only rough.", "The change that spin–orbit coupling makes to the gap is from HSE06 made self-consistent with it.", "Coordinates of k are in the reciprocal axes of the conventional cell."], "structure": {"cell": {"a": 6.898, "b": 6.849, "c": 9.022, "beta": 107.89}, "sites": [["Rb", "2e", 0.2413, 0.25, 0.4402], ["La", "2e", 0.2705, 0.25, 0.9446], ["Sn", "2e", 0.7255, 0.25, 0.8203], ["S", "2e", 0.9292, 0.25, 0.6535], ["S", "2e", 0.9393, 0.25, 0.0843], ["S", "4f", 0.488, 0.5134, 0.7861]], "relaxed_in": "r²SCAN+rVV10", "starting_structure": "a calculated one from the Alexandria database"}, "values": {"band_gap_eV": 3.08, "gap_type": "indirect", "valence_top_at": "Γ", "conduction_bottom_at": "zone-boundary point k = (0.5, 0, 0)", "least_direct_gap_eV": 3.27, "least_direct_gap_at": "near k = (0.4, 0, −0.1)", "band_gap_with_spin_orbit_eV": 3.07, "least_direct_gap_with_spin_orbit_eV": 3.27}, "ground_state": {"method": "r²SCAN+rVV10", "program": "dft", "energy_above_hull_meV_per_atom": 31, "band_gap_eV": 2.49, "band_gap_with_spin_orbit_eV": 2.49, "magnetic_order": "none"}, "run_times": {"this_property": ["HSE06 single point with band energies, 2 runs (14 atoms): 17 s (12 k-points, bands at 2 k-points) and 23 s (24 k-points, bands at 4 k-points) on 16 vCPUs (Intel Xeon).", "HSE06+SOC single point with band energies (14 atoms, 12 k-points, bands at 2 k-points): 2.2 min on 16 vCPUs (Intel Xeon).", "Together these used 46 vCPU-minutes."]}}